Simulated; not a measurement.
{"series": "Cu on Mo's site in different crystals", "what_changes": "the host, in order of its band gap", "about": "These values are gathered from the members' own records, and the series may have further members that aren't given here. A pair of members is compared in the methods that have both. The methods disagree on it if two put it in opposite orders, each by more than any stated margin, and it's otherwise too close to tell if one is within that margin. Signs are counted likewise. A percentage is null where the mean size is within the margin. Agreement between methods doesn't show that they're right.", "quantities": [{"quantity": "the donor level, at which it stops being positive, in eV below the conduction-band bottom", "methods_and_checks": ["Each member is one guest atom in a supercell at one k-point, corrected for the cell's size, and usually by a larger cell in r²SCAN, which in narrow gaps has four. With VASP its structures were searched for in PBEsol and relaxed in r²SCAN, with rVV10 where that is named. The hybrids HSE06 and DD-RSH-CAM, in our DFT code, start mainly from those and from each other's, and r²SCAN's levels are set against HSE06's band edges, so the three aren't independent. Spin–orbit coupling is left out. Where an element has several sites, members may be on different ones. A value that isn't settled is left out, and the members' own records have further doubts. On 104 measured levels r²SCAN was 14% of the gap off on average, which passed our mark. It missed on 3d metals on a site and in Ge. On 105 measured levels HSE06 was 13% of the gap off on average, which passed our mark. It missed on 3d metals on a site, on interstitials and in Ge. On 98 measured levels DD-RSH-CAM was 16% of the gap off on average, which passed our mark. It missed on 3d metals on a site, on interstitials, in Ge, on single acceptors, on interstitial hydrogen and on 3d metals. The tests of the method as it's run here weren't blind: the calculation, and our rules for which values count, were refined after results on those cases had been seen, though nothing was fitted to them. In earlier blind tests against measurement, all three passed our mark on hydrogen and missed it on single donors, and r²SCAN passed it on 3d metals and missed it on single acceptors. A level in the gap is never negative, so the tally of signs says nothing here."], "members": [{"member": "MoTe2 (P6_3/mmc)", "note": "It isn't settled in HSE06 and DD-RSH-CAM.", "r²SCAN+rVV10": 0.81}, {"member": "MoSe2 (P6_3/mmc)", "note": "None was found in DD-RSH-CAM.", "r²SCAN+rVV10": 1.27, "HSE06": 1.37}, {"member": "MoS2 (P6_3/mmc)", "note": "None was found in HSE06 and DD-RSH-CAM.", "r²SCAN+rVV10": 1.45}, {"member": "MoS2 (R3m)", "note": "None was found in each method."}]}, {"quantity": "the acceptor level, at which it turns negative, in eV above the valence-band top", "methods_and_checks": ["Each member is one guest atom in a supercell at one k-point, corrected for the cell's size, and usually by a larger cell in r²SCAN, which in narrow gaps has four. With VASP its structures were searched for in PBEsol and relaxed in r²SCAN, with rVV10 where that is named. The hybrids HSE06 and DD-RSH-CAM, in our DFT code, start mainly from those and from each other's, and r²SCAN's levels are set against HSE06's band edges, so the three aren't independent. Spin–orbit coupling is left out. Where an element has several sites, members may be on different ones. A value that isn't settled is left out, and the members' own records have further doubts. On 104 measured levels r²SCAN was 14% of the gap off on average, which passed our mark. It missed on 3d metals on a site and in Ge. On 105 measured levels HSE06 was 13% of the gap off on average, which passed our mark. It missed on 3d metals on a site, on interstitials and in Ge. On 98 measured levels DD-RSH-CAM was 16% of the gap off on average, which passed our mark. It missed on 3d metals on a site, on interstitials, in Ge, on single acceptors, on interstitial hydrogen and on 3d metals. The tests of the method as it's run here weren't blind: the calculation, and our rules for which values count, were refined after results on those cases had been seen, though nothing was fitted to them. In earlier blind tests against measurement, all three passed our mark on hydrogen and missed it on single donors, and r²SCAN passed it on 3d metals and missed it on single acceptors. A level in the gap is never negative, so the tally of signs says nothing here."], "members": [{"member": "MoTe2 (P6_3/mmc)", "note": "It isn't settled in HSE06 and DD-RSH-CAM.", "r²SCAN+rVV10": 0.7}, {"member": "MoSe2 (P6_3/mmc)", "r²SCAN+rVV10": 0.52, "HSE06": 0.43, "DD-RSH-CAM": 0.3}, {"member": "MoS2 (P6_3/mmc)", "r²SCAN+rVV10": 0.49, "HSE06": 0.33, "DD-RSH-CAM": 0.28}, {"member": "MoS2 (R3m)", "r²SCAN+rVV10": 0.43, "HSE06": 0.21, "DD-RSH-CAM": 0.18}], "agreement": {"margin": 0.05, "all methods": {"on_each_member's_sign": {"agree": 3, "disagree": 0}, "on_each_pair's_order": {"agree": 2, "disagree": 0, "too_close_to_tell": 1}}, "HSE06 against r²SCAN+rVV10": {"on_each_member's_sign": {"agree": 3, "disagree": 0}, "on_each_pair's_order": {"agree": 2, "disagree": 0, "too_close_to_tell": 1}, "mean_difference": -0.157, "mean_absolute_difference_as_percent_of_the_mean_size": 32.6, "mean_absolute_difference_in_changes_between_members_as_percent_of_their_mean_size": 144.4}, "DD-RSH-CAM against r²SCAN+rVV10": {"on_each_member's_sign": {"agree": 3, "disagree": 0}, "on_each_pair's_order": {"agree": 2, "disagree": 0, "too_close_to_tell": 1}, "mean_difference": -0.227, "mean_absolute_difference_as_percent_of_the_mean_size": 47.2, "mean_absolute_difference_in_changes_between_members_as_percent_of_their_mean_size": 44.4}}}, {"quantity": "formation energy from the elements at 0 K, with the Fermi level in mid-gap, in eV", "methods_and_checks": ["The guest comes from its element at 0 K, and any atom that it replaces returns to its own, so no compound limits their chemical potentials. The Fermi level is in the middle of HSE06's gap, and each method has its own lowest charge there. The elements have r²SCAN's structures and magnetic orders in each method, but for weak moments and moves worth under 0.05 eV, and any change that r²SCAN found in a larger supercell is added in each. Unless it's noted otherwise, the r²SCAN and rev-vdW-DF2 values are VASP's, shifted by our DFT code's difference from it on single points in r²SCAN. The HSE06 value comes from the same code and supercells as its levels, with no dispersion forces. The rev-vdW-DF2 value comes from single points in VASP on r²SCAN's structures and spins, at each charge within 0.5 eV of the lowest in r²SCAN. HSE06's and rev-vdW-DF2's formation energies haven't been checked against measurements."], "members": [{"member": "MoTe2 (P6_3/mmc)", "r²SCAN+rVV10": 3.36, "rev-vdW-DF2": 3.23}, {"member": "MoSe2 (P6_3/mmc)", "note": "HSE06's value rests on elemental Mo, and a hybrid is poorly suited to a metal with partly filled d bands.", "r²SCAN+rVV10": 4.82, "HSE06": 4.97, "rev-vdW-DF2": 4.64}, {"member": "MoS2 (P6_3/mmc)", "note": "HSE06's value rests on elemental Mo, and a hybrid is poorly suited to a metal with partly filled d bands.", "r²SCAN+rVV10": 5.73, "HSE06": 5.99, "rev-vdW-DF2": 5.6}, {"member": "MoS2 (R3m)", "note": "HSE06's value rests on elemental Mo, and a hybrid is poorly suited to a metal with partly filled d bands.", "r²SCAN+rVV10": 5.69, "HSE06": 5.92, "rev-vdW-DF2": 5.71}], "agreement": {"margin": 0.1, "all methods": {"on_each_member's_sign": {"agree": 4, "disagree": 0}, "on_each_pair's_order": {"agree": 5, "disagree": 0, "too_close_to_tell": 1}}, "rev-vdW-DF2 against r²SCAN+rVV10": {"on_each_member's_sign": {"agree": 4, "disagree": 0}, "on_each_pair's_order": {"agree": 5, "disagree": 0, "too_close_to_tell": 1}, "mean_difference": -0.105, "mean_absolute_difference_as_percent_of_the_mean_size": 2.3, "mean_absolute_difference_in_changes_between_members_as_percent_of_their_mean_size": 7.5}, "HSE06 against r²SCAN+rVV10": {"on_each_member's_sign": {"agree": 3, "disagree": 0}, "on_each_pair's_order": {"agree": 2, "disagree": 0, "too_close_to_tell": 1}, "mean_difference": 0.213, "mean_absolute_difference_as_percent_of_the_mean_size": 3.9, "mean_absolute_difference_in_changes_between_members_as_percent_of_their_mean_size": 12.1}}}]}